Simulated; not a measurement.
{"title": "First ligand exchange, on β-Si₃N₄(0001) with 6.0 NH₂ and 6.0 NH per nm²: Al₂Cl₆ binds at N–H and loses Cl as HCl", "sort": "first ligand exchange", "process": "Steps of this sort occur in a precursor's half-cycle of atomic layer deposition. These molecules and this surface are one of many combinations that were calculated for comparison, and need not be a working process.", "equation": "N–H* + Al₂Cl₆ → N–Al₂Cl₅* + HCl", "notation": "A star marks what is bound to the surface.", "surface": "β-Si₃N₄(0001) with 6.0 NH₂ and 6.0 NH per nm²", "molecules": ["Al₂Cl₆, aluminium trichloride dimer", "HCl, hydrogen chloride"], "series": [{"series": "on several surfaces: Al₂Cl₆ binds at X–H and loses Cl as HCl", "what_changes": "the surface", "here": "β-Si₃N₄(0001) with 6.0 NH₂ and 6.0 NH per nm²"}, {"series": "on β-Si₃N₄(0001) with 6.0 NH₂ and 6.0 NH per nm²: M₂Cl₆ binds at N–H and loses Cl as HCl", "what_changes": "the central atom M", "here": "Al"}, {"series": "on β-Si₃N₄(0001) with 6.0 NH₂ and 6.0 NH per nm²: Al₂L₆ binds at N–H and loses L as HL", "what_changes": "the ligand L", "here": "Cl"}, {"series": "on β-Si₃N₄(0001) with 6.0 NH₂ and 6.0 NH per nm²: a precursor of Al binds at N–H and loses Cl as HCl", "what_changes": "the rest of the precursor", "here": "Al₂Cl₆"}], "method": {"slab": "The slab was cut from the bulk crystal, with five atomic planes. Its lowest layers are held at the bulk's places, and their cut bonds are capped with H. Its top was annealed with the learned potential PET-MAD-S 1.6, and r²SCAN+rVV10 then chose among several forms. The cell has r²SCAN+rVV10's own lattice constants. The crystal's own narrow channels run straight through the slab, to its held back. For this record DFT relaxed all but the 60 held atoms of the slab's 159 (Si₄₅N₆₉H₄₅), in a periodic cell of 13.16 by 13.16 Å at 120° (1.50 nm²) that is 27.5 Å high. Any DFT that went into making the slab beforehand, as for its lattice constants, was done in our DFT code, another plane-wave PAW code.", "dft": "Plane-wave PAW DFT in VASP 6.6.1, with a cutoff of 500 eV, the Γ point alone, Gaussian smearing of 0.01 eV and a dipole correction. Each gas is one molecule in a box, at the same cutoff. The PAW datasets are VASP's Al, Cl_h, H_GW, N_GW_new and Si, whose projectors are applied in real space on slabs. Structures were converged on r²SCAN+rVV10's own forces, to 0.03 eV/Å unless a doubt says otherwise, by our optimiser, in which a learned potential only chooses the next point. Each energy is then a single point from a fresh start, with its total moment held at a whole number. Where a closed shell on a slab had orbitals that polarise easily, or a narrow gap, a start with opposed moments was tried too, and a triplet if that won, if the gap was narrow or, in r²SCAN+rVV10, if one atom had filled and empty levels close together. A molecule with a small gap was tried at other total moments. Other methods began from r²SCAN+rVV10's moments, and on a slab kept an open shell's total. The lowest state is given, and that search can miss a lower one. The values in HSE06-D3(BJ), rev-vdW-DF2 and RPBE are such single points on r²SCAN+rVV10's structures, and not those methods' own minima or saddles. RPBE has no dispersion term, so can put a state that dispersion binds, as it does a large adsorbed molecule, far too high. Short launches in RPBE start each run, seed its spins, and print the charges of r²SCAN+rVV10's orbitals, which they then hold still. Their energies and forces, of which VASP can warn, aren't used.", "search": "Paths were searched with the potential PET-MAD (PET-MAD-S 1.6, learned from r²SCAN without spin), with D3(BJ) added. From 26 choices of reacting atoms it relaxed 207 poses with the bonds half made, tried to climb from 39 of them to saddles, and drove the bonds from 52 other starts, and found 3 paths, repeats included. The choices were of these sorts: at an NH₂ bonded to one Si, with that group's own hydrogen; at an NH₂ bonded to one Si, with the proton brought to an NH bonded to two Si; at an NH₂ bonded to one Si, with the proton brought to an NH₂ bonded to one Si; at an NH bonded to two Si, with that group's own hydrogen; at an NH bonded to two Si, with the proton brought to an NH₂ bonded to one Si; at an NH bonded to two Si, with the proton brought to an NH bonded to two Si; at an NH bonded to two Si, with that group's own hydrogen, from a start that also touches an NH₂ bonded to one Si; at an NH₂ bonded to one Si, with that group's own hydrogen, from a start that also touches an NH bonded to two Si; and 1 more. A second learned potential made 164 further searches for saddles and relaxed 200 poses of the adsorbed gas. 4 of the lowest paths were then tried in DFT. The record gives one that runs downhill from the gas if there is one, and otherwise the lowest, preferring those without side reactions. Each saddle has a negative curvature in DFT, and was followed down on both sides. A lower path, or another reaction altogether, may exist. Any barrier between the gas and the path's start wasn't searched for in DFT.", "zero_point_terms": "They are harmonic, from the vibrations of 16 atoms at and around the reacting bonds, with all the others held. Each is for r²SCAN+rVV10's own states, and needn't suit a method whose value is between others. DFT's are from central differences of 0.03 Å, which soften the turning of an X–H, so that a free H₂'s or HF's reads up to about 200i cm⁻¹. "}, "known_errors": ["This sort of step missed our check against measurements. Against 4 measured apparent activation energies, of silanes with silica's OH and of water with Al–CH₃, with zero-point terms added, r²SCAN+rVV10 was off by 0.27 eV on average (31% of their mean size), and too low in 2. On the same structures the error was 0.26 eV (30%) in HSE06-D3(BJ), 0.28 eV (33%) in rev-vdW-DF2, 0.48 eV (56%) in RPBE. Of 5 differences over 0.3 eV between those cases, r²SCAN+rVV10 had the right sign in 3, and was off by 0.45 eV (55%) on average. One reference was measured in supercritical CO₂, and one is our slope through two measured rates. No barrier of a metal precursor, or on a nitride, was checked. As a rough test of energies, one molecule's ligand exchanges in r²SCAN+rVV10 released this share of a whole cycle's measured heat, which includes the film's condensation: 72% for Al₂O₃. These checks, and any counts of repeated searches, are from calculations in our DFT code, another code. On our DFT code's structures for 81 cases, VASP's barriers and energies differed from that code's by a mean 0.016 eV in r²SCAN+rVV10 (1.4% of their mean size), by 0.009 eV or less in HSE06-D3(BJ) and RPBE (under 1%), and by 0.031 eV in rev-vdW-DF2 (3%). In the 38 quickest of 64 cases that were repeated whole, r²SCAN+rVV10's values differed by a median 0.013 eV (1%). But three of those searches ended with another path or site, and had values up to fourfold, or 1.5 eV, apart.", "In 97 random steps of this kind, searched with one potential, a second search with twice the tries found a path more than 0.1 eV lower, or one with no barrier, in 16, where barriers averaged 0.9 eV. Three slower ones hadn't ended, and neither search can find a mechanism that wasn't among its routes.", "In our DFT code, a finer k-mesh moved barriers and reaction energies by under 0.01 eV on average (under 1%), and by 0.17 eV at most.", "Energies are electronic ones, extrapolated to no smearing, with no zero-point, thermal or entropy terms and no spin–orbit coupling. They hold for this slab and coverage, and the slab's size wasn't varied for this case."], "doubts": ["Some of these results are doubtful; see the notes after them."], "reacting_bonds": {"site_and_mechanism": "at an NH₂ bonded to one Si, with the proton brought to an NH₂ bonded to one Si", "bonds_to_form": ["Al160–N134"], "bonds_to_break": ["N134–H137", "Al160–Cl161"], "pairs_that_the_search_drew_together": ["H137–Cl161", "H137–N143"], "bonds_free_to_break_or_stay": ["Al160–Cl163"]}, "outcome": "Two saddles were found on the path.", "values": [{"quantity": "barrier", "definition": "The energy of saddle 1 less that of the path's start. It's the path's largest rise from a minimum to a later saddle.", "eV": {"r²SCAN+rVV10": 1.8, "HSE06-D3(BJ)": 1.82, "rev-vdW-DF2": 1.68, "RPBE": 1.93}, "agreement": "The slab's 3 methods with dispersion span 0.14 eV, or 8% of r²SCAN+rVV10's value.", "zero_point_term_to_add_eV": {"r²SCAN+rVV10": -0.04}}, {"quantity": "saddle's energy from the gas", "definition": "The energy of saddle 1 less that of the reactants apart. It's negative where the saddle lies below the gas's level.", "eV": {"r²SCAN+rVV10": -0.3, "HSE06-D3(BJ)": -0.51, "rev-vdW-DF2": -0.27, "RPBE": 1.14}, "agreement": "The slab's 3 methods with dispersion agree on the sign, and span 0.24 eV, or 80% of r²SCAN+rVV10's value. RPBE, without dispersion, has the opposite sign to r²SCAN+rVV10.", "zero_point_term_to_add_eV": {"r²SCAN+rVV10": 0.01}}, {"quantity": "reverse barrier, out of an earlier well", "definition": "The energy of saddle 1 less that of intermediate 1. It's the largest such rise on the way back from the path's end. Intermediate 1 comes before the step's own change is complete, and from the path's end back to it the largest rise is only 0.63 eV in r²SCAN+rVV10.", "eV": {"r²SCAN+rVV10": 1.37, "HSE06-D3(BJ)": 1.49, "rev-vdW-DF2": 1.27, "RPBE": 1.01}, "agreement": "The slab's 3 methods with dispersion span 0.22 eV, or 16% of r²SCAN+rVV10's value.", "zero_point_term_to_add_eV": {"r²SCAN+rVV10": -0.01}}, {"quantity": "adsorption energy", "definition": "The energy of the path's start less that of the reactants apart. It's negative where the gas binds. The value includes a change in the gas, in which Al160–Cl163 parted. Only places near the reacting sites were searched.", "eV": {"r²SCAN+rVV10": -2.1, "HSE06-D3(BJ)": -2.32, "rev-vdW-DF2": -1.95, "RPBE": -0.78}, "agreement": "The slab's 3 methods with dispersion agree on the sign, and span 0.37 eV, or 18% of r²SCAN+rVV10's value. RPBE, without dispersion, has the same sign as r²SCAN+rVV10.", "zero_point_term_to_add_eV": {"r²SCAN+rVV10": 0.05}}, {"quantity": "reaction energy", "definition": "The energy of the products apart less that of the reactants apart. It's negative where the step releases energy. The surface after was relaxed from this path's end, and may not be in its lowest form.", "eV": {"r²SCAN+rVV10": -0.69, "HSE06-D3(BJ)": -0.99, "rev-vdW-DF2": -0.61, "RPBE": 0.45}, "agreement": "The slab's 3 methods with dispersion agree on the sign, and span 0.38 eV, or 55% of r²SCAN+rVV10's value. RPBE, without dispersion, has the opposite sign to r²SCAN+rVV10.", "zero_point_term_to_add_eV": {"r²SCAN+rVV10": -0.13}}, {"quantity": "reaction energy to the lowest product found", "definition": "The same equation's energy, to the lowest product of a separate search over sites and conformers, which a learned potential proposed and DFT relaxed. No path to that product was calculated. This case's series take this value. Its route or site, before it relaxed: at an NH₂ bonded to one Si, with that group's own hydrogen. In it N134 is bonded to H140, Si86 and Al160; Al160 is bonded to N134, Cl162, Cl161 and Cl167; Al164 is bonded to N144, Cl165, Cl166 and Cl167.", "eV": {"r²SCAN+rVV10": -1.22, "HSE06-D3(BJ)": -1.52, "rev-vdW-DF2": -1.15, "RPBE": -0.06}, "agreement": "The slab's 3 methods with dispersion agree on the sign, and span 0.37 eV, or 30% of r²SCAN+rVV10's value. RPBE, without dispersion, has the same sign as r²SCAN+rVV10."}, {"quantity": "reaction energy before anything leaves", "definition": "The energy of the path's end less that of the reactants apart. At the path's end the acid is a salt, with its proton on N143, 1.9 Å from the halide.", "eV": {"r²SCAN+rVV10": -1.55, "HSE06-D3(BJ)": -1.87, "rev-vdW-DF2": -1.42, "RPBE": 0.15}, "agreement": "The slab's 3 methods with dispersion agree on the sign, and span 0.45 eV, or 29% of r²SCAN+rVV10's value. RPBE, without dispersion, has the opposite sign to r²SCAN+rVV10.", "zero_point_term_to_add_eV": {"r²SCAN+rVV10": 0.05}}, {"quantity": "desorption energy of what leaves", "definition": "The energy of the products apart less that of the path's end. It includes the surface's relaxation afterwards, and no barrier to it was searched for. At the path's end the acid is a salt, with its proton on N143, 1.9 Å from the halide.", "eV": {"HSE06-D3(BJ)": 0.88, "rev-vdW-DF2": 0.81, "RPBE": 0.3}, "zero_point_term_to_add_eV": {"r²SCAN+rVV10": -0.17}}], "rate_constants": {"about": "log₁₀ of rates in s⁻¹ over one saddle at one site, by harmonic transition-state theory. Each takes its method's energies, and r²SCAN+rVV10's quantum vibrations of the atoms that the zero-point terms cover, with those under 50 cm⁻¹ raised to that. The spread is that of the methods with dispersion. It isn't the whole error, since tunnelling, other paths, anharmonic motion and the other atoms' entropy are left out. None is given where a barrier is too low for the theory, or from a molecule that the method binds by under 3kT. They haven't been checked against measurements, and aren't rates of growth or etching.", "tables": [{"of": "From the path's start over saddle 1. The molecule can desorb instead, so this doesn't rank gases by how readily they react.", "rates": [{"celsius": 100, "log10_per_second": {"r²SCAN+rVV10": -12.1, "HSE06-D3(BJ)": -12.3, "rev-vdW-DF2": -10.5, "RPBE": -13.8}, "spread_in_decades": 1.8}, {"celsius": 200, "log10_per_second": {"r²SCAN+rVV10": -7.1, "HSE06-D3(BJ)": -7.3, "rev-vdW-DF2": -5.9, "RPBE": -8.4}, "spread_in_decades": 1.4}, {"celsius": 300, "log10_per_second": {"r²SCAN+rVV10": -3.9, "HSE06-D3(BJ)": -4.0, "rev-vdW-DF2": -2.8, "RPBE": -4.9}, "spread_in_decades": 1.2}, {"celsius": 400, "log10_per_second": {"r²SCAN+rVV10": -1.6, "HSE06-D3(BJ)": -1.7, "rev-vdW-DF2": -0.7, "RPBE": -2.5}, "spread_in_decades": 1.0}]}, {"of": "Backwards from intermediate 1 over saddle 1.", "rates": [{"celsius": 100, "log10_per_second": {"r²SCAN+rVV10": -6.1, "HSE06-D3(BJ)": -7.8, "rev-vdW-DF2": -4.9, "RPBE": -1.4}, "spread_in_decades": 2.9}, {"celsius": 200, "log10_per_second": {"r²SCAN+rVV10": -2.3, "HSE06-D3(BJ)": -3.6, "rev-vdW-DF2": -1.3, "RPBE": 1.5}, "spread_in_decades": 2.3}, {"celsius": 300, "log10_per_second": {"r²SCAN+rVV10": 0.3, "HSE06-D3(BJ)": -0.8, "rev-vdW-DF2": 1.1, "RPBE": 3.4}, "spread_in_decades": 1.9}, {"celsius": 400, "log10_per_second": {"r²SCAN+rVV10": 2.0, "HSE06-D3(BJ)": 1.1, "rev-vdW-DF2": 2.7, "RPBE": null}, "spread_in_decades": 1.6}]}]}, "notes": ["HSE06-D3(BJ)'s exact exchange is on VASP's coarser grid (PRECFOCK = Fast). "], "states": {"about": "All of these are r²SCAN+rVV10's, unless a key names another method. An atom's number is its place in the cell, and a bonded neighbour is any atom within about 1.3 times the sum of the covalent radii, which at a saddle can be a mere contact. Energies count from the surface before the step, with any arriving gas far away. An imaginary wavenumber is from DFT's curvature along a direction that the optimiser's model gave, so its size is roughly a lower limit. Stiff vibrations are the harmonic ones above 1300 cm⁻¹, of the atoms around the reacting bonds alone. A slab's gap and edges are those of the whole thin slab at its k-points, surface states and underside included, so they aren't the material's own. Where a molecule has no bound empty level, its LUMO is a state of its box. The dipole is the whole cell's, and is positive where its positive end is on top. Bader's charges are from VASP's smooth valence density, in basins that critic2 found, and in tests lay up to 0.23 e from those of our DFT code (about 6% of Si's, and 10% of H's). ", "in_order": [{"state": "the surface before the step", "is": "a minimum", "lengths_Å": {"N134–H137": 1.01, "H137–N143": 3.9}, "stiff_vibrations_per_cm": [1524, 1529, 3501, 3502, 3601, 3602], "bonded_neighbours_Å": {"N134": "H140 1.01, H137 1.01, Si86 1.73", "H137": "N134 1.01", "N143": "H149 1.01, H147 1.01, Si89 1.73"}, "bader_charges_e": {"N134": -1.65, "H137": 0.41, "N143": -1.66}, "gap_eV": {"r²SCAN+rVV10": 3.7, "HSE06-D3(BJ)": 4.14}, "band_edges_from_the_vacuum_eV": {"r²SCAN+rVV10": {"highest_filled": -4.24, "lowest_empty": -0.54}, "HSE06-D3(BJ)": {"highest_filled": -4.87, "lowest_empty": -0.73}}, "dipole_e_Å": 0.75}, {"state": "the arriving gas", "is": "a molecule of Al₂Cl₆", "lengths_Å": {"Al160–Cl161": 2.07, "Al160–Cl163": 2.26}, "bonded_neighbours_Å": {"Al160": "Cl161 2.07, Cl162 2.07, Cl167 2.26, Cl163 2.26", "Cl161": "Al160 2.07", "Cl163": "Al164 2.26, Al160 2.26"}, "bader_charges_e": {"Al160": 2.38, "Cl161": -0.78, "Cl163": -0.81}, "homo_lumo_gap_eV": {"r²SCAN+rVV10": 6.91, "HSE06-D3(BJ)": 7.5}}, {"state": "the adsorbed complex", "is": "a minimum off the path, the lowest that was found with the gas whole, which may lie at another site", "energy_eV": -0.69, "lengths_Å": {"Al160–Cl161": 2.08, "Al160–Cl163": 2.24, "Cl161–H140": 2.7, "Cl165–H141": 2.75}}, {"state": "the path's start", "is": "a minimum", "energy_eV": -2.1, "lengths_Å": {"Al160–N134": 1.89, "N134–H137": 1.03, "Al160–Cl161": 2.11, "H137–Cl161": 3.04, "H137–N143": 3.85, "Al160–Cl163": 4.78}, "stiff_vibrations_per_cm": [1536, 1572, 2900, 3290, 3505, 3603], "bonded_neighbours_Å": {"N134": "H137 1.03, H140 1.05, Si86 1.81, Al160 1.89", "H137": "N134 1.03", "N143": "H149 1.01, H147 1.01, Si89 1.71", "Al160": "N134 1.89, Cl162 2.09, Cl161 2.11, Cl167 2.24", "Cl161": "Al160 2.11", "Cl163": "Al164 2.08"}, "bader_charges_e": {"N134": -1.83, "H137": 0.47, "N143": -1.69, "Al160": 2.4, "Cl161": -0.8, "Cl163": -0.8, "sum over the atoms from the gas": -0.06}, "gap_eV": {"r²SCAN+rVV10": 4.25, "HSE06-D3(BJ)": 4.89}, "dipole_e_Å": -0.8}, {"state": "saddle 1", "is": "a saddle", "energy_eV": -0.3, "lengths_Å": {"Al160–N134": 1.88, "N134–H137": 1.07, "Al160–Cl161": 3.62, "H137–Cl161": 1.98, "H137–N143": 3.96, "Al160–Cl163": 4.69}, "angles_deg": {"H137–N134–Al160": 99, "Cl161–Al160–N134": 57, "Cl163–Al160–N134": 145}, "stiff_vibrations_per_cm": [1508, 1557, 2555, 2636, 3423, 3555], "bonded_neighbours_Å": {"N134": "H140 1.07, H137 1.07, Si86 1.83, Al160 1.88", "H137": "N134 1.07", "N143": "H149 1.01, H147 1.02, Si89 1.72", "Al160": "N134 1.88, Cl162 2.08, Cl165 2.30, Cl167 2.31", "Cl161": "none", "Cl163": "Al164 2.07"}, "bader_charges_e": {"N134": -1.89, "H137": 0.51, "N143": -1.68, "Al160": 2.39, "Cl161": -0.77, "Cl163": -0.79}, "gap_eV": {"r²SCAN+rVV10": 3.58, "HSE06-D3(BJ)": 4.31}, "dipole_e_Å": -0.46, "other_bonds_since_the_reactants": "Al160–Cl165 formed"}, {"state": "intermediate 1", "is": "a minimum", "energy_eV": -1.66, "lengths_Å": {"Al160–N134": 1.93, "N134–H137": 1.07, "Al160–Cl161": 4.48, "H137–Cl161": 1.93, "H137–N143": 4.1, "Al160–Cl163": 5.47}, "stiff_vibrations_per_cm": [1530, 1555, 2553, 3061, 3452, 3586], "bonded_neighbours_Å": {"N134": "H140 1.04, H137 1.07, Si86 1.77, Al160 1.93", "H137": "N134 1.07", "N143": "H149 1.01, H147 1.02, Si89 1.71", "Al160": "N134 1.93, N144 1.93, N97 2.13, Cl162 2.12, Cl167 2.39", "Cl161": "none", "Cl163": "Al164 2.08"}, "bader_charges_e": {"N134": -1.88, "H137": 0.54, "N143": -1.68, "Al160": 2.42, "Cl161": -0.77, "Cl163": -0.79}, "gap_eV": {"r²SCAN+rVV10": 4.6, "HSE06-D3(BJ)": 4.97}, "dipole_e_Å": -1.5, "other_bonds_since_the_reactants": "N97–Al160 and N144–Al160 formed"}, {"state": "saddle 2", "is": "a saddle", "energy_eV": -0.92, "lengths_Å": {"Al160–N134": 1.81, "N134–H137": 2.87, "Al160–Cl161": 4.77, "H137–Cl161": 1.28, "H137–N143": 2.78, "Al160–Cl163": 5.62}, "angles_deg": {"H137–N134–Al160": 120, "Cl161–Al160–N134": 36, "Cl163–Al160–N134": 112}, "imaginary_wavenumber_per_cm": 302, "stiff_vibrations_per_cm": [1531, 2889, 3553, 3613, 3653], "bonded_neighbours_Å": {"N134": "H140 1.01, Si86 1.69, Al160 1.81", "H137": "Cl161 1.28", "N143": "H149 1.01, H147 1.01, Si89 1.71", "Al160": "N134 1.81, N144 1.94, N97 2.11, Cl162 2.16, Cl167 2.50", "Cl161": "H137 1.28", "Cl163": "Al164 2.09"}, "bader_charges_e": {"N134": -1.97, "H137": 0.32, "N143": -1.69, "Al160": 2.42, "Cl161": -0.32, "Cl163": -0.8}, "gap_eV": {"r²SCAN+rVV10": 4.38, "HSE06-D3(BJ)": 5.05}, "dipole_e_Å": -1.11, "other_bonds_since_the_reactants": "N97–Al160 and N144–Al160 formed"}, {"state": "the path's end", "is": "a minimum", "energy_eV": -1.55, "lengths_Å": {"Al160–N134": 1.83, "N134–H137": 4.03, "Al160–Cl161": 4.72, "H137–Cl161": 1.93, "H137–N143": 1.09, "Al160–Cl163": 5.65}, "stiff_vibrations_per_cm": [1367, 1559, 1611, 2414, 3245, 3376, 3478], "bonded_neighbours_Å": {"N134": "H140 1.02, Si86 1.70, Al160 1.83", "H137": "N143 1.09", "N143": "H147 1.02, H149 1.03, H137 1.09, Si89 1.82", "Al160": "N134 1.83, N144 1.95, N97 2.16, Cl162 2.15, Cl167 2.46", "Cl161": "none", "Cl163": "Al164 2.08"}, "bader_charges_e": {"N134": -2.0, "H137": 0.54, "N143": -1.59, "Al160": 2.42, "Cl161": -0.76, "Cl163": -0.79}, "gap_eV": {"r²SCAN+rVV10": 4.61, "HSE06-D3(BJ)": 5.06}, "dipole_e_Å": -1.53, "other_bonds_since_the_reactants": "N97–Al160 and N144–Al160 formed"}, {"state": "the surface after the step", "is": "a minimum", "lengths_Å": {"Al160–N134": 1.84, "Al160–Cl163": 5.6}, "stiff_vibrations_per_cm": [1524, 3544, 3573, 3648], "bonded_neighbours_Å": {"N134": "H140 1.01, Si86 1.71, Al160 1.84", "N143": "H149 1.01, H147 1.01, Si89 1.71", "Al160": "N134 1.84, N144 1.94, N97 2.10, Cl162 2.15, Cl167 2.49", "Cl163": "Al164 2.09"}, "bader_charges_e": {"N134": -1.96, "N143": -1.69, "Al160": 2.42, "Cl163": -0.8}, "gap_eV": {"r²SCAN+rVV10": 4.36, "HSE06-D3(BJ)": 5.0}, "band_edges_from_the_vacuum_eV": {"r²SCAN+rVV10": {"highest_filled": -6.4, "lowest_empty": -2.04}, "HSE06-D3(BJ)": {"highest_filled": -7.02, "lowest_empty": -2.02}}, "dipole_e_Å": -1.05, "other_bonds_since_the_reactants": "N97–Al160 and N144–Al160 formed"}, {"state": "the leaving gas", "is": "a molecule of HCl", "lengths_Å": {"H137–Cl161": 1.28}, "stiff_vibrations_per_cm": [2975], "bonded_neighbours_Å": {"H137": "Cl161 1.28", "Cl161": "H137 1.28"}, "bader_charges_e": {"H137": 0.29, "Cl161": -0.29}, "homo_lumo_gap_eV": {"r²SCAN+rVV10": 7.8, "HSE06-D3(BJ)": 8.31}}]}, "structures": {"about": "Positions in Å of the reacting groups and the atoms that hold them, with the vacuum along +z. The slab is periodic in its plane, so two bonded atoms may be printed a cell apart. The minima and saddles are r²SCAN+rVV10's.", "the path's start": "Si86 1.54 9.86 12.95; Si89 3.92 11.64 13.03; N97 -0.15 9.99 12.96; N134 2.11 8.87 14.35; H137 3.13 8.89 14.21; H140 1.86 7.89 14.07; N143 4.36 12.53 14.43; N144 -2.29 8.76 14.42; H147 3.95 12.21 15.29; H149 5.33 12.80 14.55; Al160 1.88 9.17 16.21; Cl161 3.58 10.20 16.91; Cl162 0.02 9.95 16.72; Cl163 0.62 6.55 20.01; Al164 0.43 5.94 18.02; Cl165 -1.38 6.48 17.07; Cl166 1.06 3.96 17.56; Cl167 2.16 7.06 16.92", "saddle 1": "Si86 1.46 9.83 13.00; Si89 3.90 11.62 13.04; N97 -0.21 10.10 12.93; N134 1.68 8.77 14.47; H137 2.61 9.02 14.94; H140 1.80 7.80 14.03; N143 4.31 12.56 14.42; N144 -2.11 8.67 14.45; H147 4.03 12.06 15.26; H149 5.30 12.78 14.49; Al160 0.60 8.64 16.00; Cl161 4.04 9.74 16.10; Cl162 -0.17 10.39 16.83; Cl163 -0.03 6.45 20.10; Al164 0.62 6.19 18.15; Cl165 -0.88 7.01 16.69; Cl166 1.25 4.26 17.57; Cl167 2.10 7.68 17.47", "saddle 2": "Si86 1.50 9.79 13.05; Si89 3.88 11.61 13.03; N97 -0.26 10.10 13.04; N134 1.40 8.92 14.49; H137 3.43 10.26 16.02; H140 2.12 8.40 14.98; N143 4.30 12.40 14.49; N144 -2.16 8.62 14.44; H147 3.62 12.64 15.19; H149 5.20 12.83 14.64; Al160 -0.35 9.12 14.91; Cl161 4.09 9.35 16.65; Cl162 -0.89 10.59 16.39; Cl163 -1.63 6.59 19.75; Al164 -1.96 6.39 17.70; Cl165 -3.73 7.45 17.03; Cl166 -2.06 4.39 16.96; Cl167 -0.23 7.30 16.62", "the path's end": "Si86 1.49 9.81 13.06; Si89 3.84 11.59 12.94; N97 -0.26 10.08 13.03; N134 1.45 8.91 14.49; H137 4.41 11.55 15.21; H140 2.22 8.93 15.16; N143 4.42 12.35 14.48; N144 -2.14 8.61 14.44; H147 3.85 13.12 14.84; H149 5.37 12.73 14.33; Al160 -0.32 9.09 14.95; Cl161 4.20 9.85 16.09; Cl162 -0.86 10.59 16.39; Cl163 -1.58 6.26 19.67; Al164 -1.96 6.26 17.62; Cl165 -3.70 7.38 17.03; Cl166 -2.08 4.33 16.72; Cl167 -0.23 7.28 16.61"}, "notes_on_the_results": {"doubts": ["One of the potential's lowest adsorbed complexes reacted as DFT relaxed it, by this step or another, so there may be a way with no barrier, or a deeper well before the saddle.", "At saddle 1 none of the step's own bonds is clearly forming or breaking: each is either well beyond a bond's length or little changed by the unstable mode, in which Al160 moves most. So it's either a very loose saddle or that of another motion on the way, such as a group's turning. Values that rest on it are this path's, and a better path may lie lower."]}, "run_times": ["search for the step's paths with the learned potential PET-MAD and D3(BJ) (167 atoms): 25,438 s on 16 vCPUs (AMD EPYC).", "first guesses at the step's saddles with the learned potential PET-MAD and D3(BJ) (167 atoms): 969 s on 16 vCPUs (AMD EPYC).", "searches for saddles and their ends with a learned potential, and not DFT, 3 runs (167 atoms): 30 to 536 s each on one shared H100.", "turning groups about their bonds, with no energies: 3 s on 4 vCPUs (AMD EPYC).", "relaxations with a learned potential, and not DFT, 2 runs (165 to 167 atoms): 46 to 52 s each on one shared H100.", "checks of the proposed structures with the learned potential PET-MAD and D3(BJ), 2 runs (167 atoms): 40 to 393 s each on 8 vCPUs (Intel Xeon).", "r²SCAN+rVV10 relaxation in VASP, with the learned potential PET-MAD choosing the steps, 8 runs (159 to 167 atoms): 244 to 5,401 s each on 32 vCPUs (AMD EPYC, Intel Xeon).", "r²SCAN+rVV10 single point in VASP, after a rough start in RPBE, 13 runs (159 to 167 atoms): 248 to 659 s each on 32 vCPUs (AMD EPYC, Intel Xeon).", "r²SCAN+rVV10 relaxation of a molecule in VASP, with the learned potential PET-MAD choosing the steps, 2 runs (2 to 8 atoms): 100 to 113 s each on 8 vCPUs (AMD EPYC, Intel Xeon).", "r²SCAN+rVV10 single point of a molecule in VASP, after a rough start in RPBE, 2 runs (2 to 8 atoms): 114 to 131 s each on 8 vCPUs (AMD EPYC, Intel Xeon).", "r²SCAN+rVV10 search for saddles and their ends in VASP, with the learned potential PET-MAD choosing the steps, 3 runs (167 atoms): 6,185 to 36,225 s each on 32 vCPUs (AMD EPYC).", "search for the lowest product with the learned potential PET-MAD and D3(BJ) (167 atoms): 836 s on 16 vCPUs (AMD EPYC).", "rev-vdW-DF2 single point in VASP, after a rough start in RPBE, 8 runs (159 to 167 atoms): 219 to 331 s each on 16 vCPUs (AMD EPYC, Intel Xeon).", "RPBE single point in VASP, after a rough start in RPBE, 8 runs (159 to 167 atoms): 198 to 294 s each on 16 vCPUs (AMD EPYC, Intel Xeon).", "HSE06-D3(BJ) single point in VASP, after a rough start in RPBE, 8 runs (159 to 167 atoms): 507 to 1,174 s each on 32 vCPUs (AMD EPYC, Intel Xeon).", "rev-vdW-DF2 single point of a molecule in VASP, after a rough start in RPBE, 2 runs (2 to 8 atoms): 42 to 101 s each on 8 vCPUs (AMD EPYC).", "RPBE single point of a molecule in VASP, after a rough start in RPBE, 2 runs (2 to 8 atoms): 16 to 31 s each on 8 vCPUs (AMD EPYC).", "HSE06-D3(BJ) single point of a molecule in VASP, after a rough start in RPBE, 2 runs (2 to 8 atoms): 34 to 51 s each on 8 vCPUs (AMD EPYC).", "r²SCAN+rVV10 force constants by finite differences in VASP, 7 runs (159 to 167 atoms): 6,197 to 15,141 s each on 32 vCPUs (AMD EPYC, Intel Xeon).", "r²SCAN+rVV10 force constants by finite differences in VASP, 2 runs (2 to 8 atoms): 348 to 2,156 s each on 8 vCPUs (AMD EPYC, Intel Xeon)."]}